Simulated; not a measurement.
{"formula": "BaMg2Bi2", "space_group": "P-3m1", "property": "point defect", "of": {"defect": "interstitial Mg"}, "method": {"name": "r²SCAN+rVV10 supercell at one k-point, searched from several starting structures in PBEsol, corrected for its size, and set against HSE06's band edges", "program": "VASP 6.6.1, with our DFT code for the band edges and the permittivity, and pydefect 0.10.1 for the correction", "known_error": "This sort of defect wasn't checked systematically, but donors' levels deeper than 0.1 eV were 0.4 eV from measured ones on average, and anion vacancies' 0.6 eV; formation energies were 0.5 eV off for Schottky and Frenkel pairs, nearly all in halides, and a like calculation of neutral oxygen vacancies was 0.8 eV off."}, "notes": ["Charges from +2 to 0 were calculated, in a supercell of 50 atoms whose images lie 11.8 Å apart. There, at one mean-value k-point, away from Γ, VASP relaxed seven defect structures with PBEsol, and then, with r²SCAN+rVV10, the best at each charge that the defect held. A relaxation stops, often at its first step in the second functional, once it is predicted to gain under 4 meV more in the first or 8 meV in the second, and that gain is counted. One that runs out of steps may have up to 50 meV left. The size correction (after Kumagai and Oba) uses a static permittivity of 15.5 to 17.2 by axis.", "The remaining notes are on the crystal's structure and ground state.", "The ground state's two gaps alone don't show whether spin–orbit coupling has inverted the bands.", "Without spin–orbit coupling, the gap in r²SCAN+rVV10 of a compound of Pb, Bi or Po can be far wider than the real one, as it is in PbTe and Bi₂Te₃.", "With spin–orbit coupling a gap in r²SCAN+rVV10 is usually too narrow, unless the bands are inverted, so it needn't be nearer the real one than the gap without."], "caution": "Some of these results are doubtful; see the notes after them.", "structure": {"cell": {"a": 4.864, "c": 8.247}, "sites": [["Ba", "1a", 0, 0, 0], ["Mg", "2d", "1/3", "2/3", 0.3778], ["Bi", "2d", "1/3", "2/3", 0.7357]], "relaxed_in": "r²SCAN+rVV10", "starting_structure": "a measured one from the Crystallography Open Database"}, "values": {"host_band_gap_eV": 1.12, "stable_charges": [2, 1, 0], "further_charges_may_be_stable": true, "transition_levels": [{"charges": "+2/+1", "above_valence_band_eV": 0.7, "below_conduction_band_eV": 0.42}, {"charges": "+1/0", "above_valence_band_eV": 0.96, "below_conduction_band_eV": 0.17, "kind": "probably a shallow donor"}], "formation_energy_with_fermi_level_at_valence_band_top_eV": {"+2": -0.38, "+1": 0.32, "0": 1.28}, "formation_energy_with_fermi_level_in_mid_gap_eV": 0.74, "growth_for_these_energies": {"favours_the_defect": "most", "chemical_potentials_from_elements_at_0_K_eV": {"Mg": 0.0}, "in_equilibrium_with": ["elemental Mg"]}, "opposite_growth": {"chemical_potentials_from_elements_at_0_K_eV": {"Mg": -0.69}, "in_equilibrium_with": ["solid BaMgBi₂ from our own calculations"], "adds_to_formation_energy_eV": 0.68}, "unpaired_electrons": {"+2": 0, "+1": 1, "0": 0}}, "ground_state": {"method": "r²SCAN+rVV10", "program": "our DFT code", "energy_above_hull_meV_per_atom": 0, "magnetic_order": "none"}, "notes_on_the_results": {"notes": ["Aligned by the mean electrostatic potential, HSE06's valence-band top lies 0.15 eV below r²SCAN+rVV10's, and its conduction-band bottom level with r²SCAN+rVV10's, whose gap is 0.97 eV with the supercell's settings. These values leave out spin–orbit coupling, which narrows the ground state's gap by 0.59 eV. Unless it is said below, a deep level stays put while those edges move, so its depth changes by that edge's shift.", "At a charge of +1 and 0 the electron has a wide orbital made of the band's own states, so that electron's energy is counted from the conduction-band bottom, and moves with it from r²SCAN to HSE06.", "At a charge of +2, it has 6 Mg at 3.17 Å, 6 Bi at 3.28 to 3.33 Å and 2 Ba at 4.16 to 4.19 Å. At a charge of +1, with one unpaired electron, it has 6 Mg at 3.15 Å, 6 Bi at 3.35 Å and 2 Ba at 4.14 Å. At a charge of 0, it has 6 Mg at 3.10 to 3.15 Å, 6 Bi at 3.36 to 3.40 Å and 2 Ba at 4.09 Å.", "The following capture's numbers are only for information, and aren't settled, since a carrier has a wide orbital, which so small a cell confines. At a charge of +1 the defect can capture a hole from the valence-band top, which frees 0.70 eV. The atoms then move, by 1.8 amu^½ Å in mass-weighted distance, and give 0.08 eV to phonons, so the emission peaks at 0.62 eV. Of that relaxation, 0.05 eV is the correction for the cell's size, mostly for the ions' polarisation beyond it. The motion and its forces are only those within the cell. They relax too little within the cell for the phonons' energy to be told from noise, but by a classical estimate the band is 0.15 eV wide at half its height at 300 K. As it came, that energy is 18 meV, for a Huang–Rhys factor of 4.6, which is only for information. The two states' parabolas cross 1.1 eV up, which is the classical barrier to capture without light. Any error in HSE06's gap passes into these energies.", "No run was made at a negative charge, since the search stops where PBEsol shows no level of the defect's own for more electrons, so such a state isn't ruled out.", "With the Fermi level less than 0.19 eV above the valence-band top its energy is below zero, so it would form until it had pushed the Fermi level back.", "The level (+1/0) is probably shallow, since nearly all of its depth is the correction for the cell's size. Only its likeliest places were calculated, so a lower one may have been missed. Only the nearest neighbours are listed, so longer bonds may be left out."]}, "run_times": {"this_property": ["Our DFT code, r²SCAN single point, 2 runs (5 atoms): 4 s (75 k-points) and 6 s (288 k-points) on 4 vCPUs (AMD EPYC).", "Our DFT code, r²SCAN single point with band energies, 4 runs (5 atoms): from 5 s (75 k-points, bands at 12 k-points) to 8 s (75 k-points, bands at 68 k-points) on 4 vCPUs (AMD EPYC), summing to 26 s.", "Our DFT code, HSE06 single point with band energies (5 atoms, 144 k-points, bands at 2 k-points): 38 s on 16 vCPUs (AMD EPYC).", "Our DFT code, r²SCAN DFPT Γ-point phonons, permittivity and Born charges with their ground state (5 atoms, 196 k-points, 847-point k-mesh for the density and further k-points of its own for the field's response): 57 s on 16 vCPUs (AMD EPYC).", "pydefect, finite-size charge corrections, 8 runs: 2 s each on 4 vCPUs, summing to 16 s.", "Its runs, timed or not, include those on the perfect crystal, and any on an element, but not those behind its hull of competing phases."]}}